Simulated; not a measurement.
{"formula": "C12H16BN6NaS3", "space_group": "P-1", "property": "spin–orbit splittings at the band edges", "method": {"name": "r²SCAN with spin–orbit coupling", "program": "dft", "known_error": "In our tests on 11 semiconductors with no atom heavier than tellurium, r²SCAN's split-off energies were typically 5% under the measured ones (in Carrier and Wei, arXiv:cond-mat/0403409), while its gaps are usually too narrow, and its spin splittings have had only one test against measurement (Sakano et al., arXiv:1205.3005)."}, "notes": ["The bands, and so the gap, were made self-consistent with spin–orbit coupling, with no atom moved.", "The crystal has an inversion, which with time reversal keeps every level twofold, so no band's spins are split.", "The remaining notes are on the crystal's structure and ground state.", "The gap in r²SCAN+rVV10 is typically 20 to 30% too narrow, by our tests."], "structure": {"cell": {"a": 7.905, "b": 9.962, "c": 11.287, "alpha": 78.68, "beta": 83.16, "gamma": 71.61}, "sites": [["Na", "2i", 0.1955, 0.0464, 0.0447], ["B", "2i", 0.2604, 0.8724, 0.7863], ["C", "2i", 0.0389, 0.8016, 0.6769], ["C", "2i", 0.0986, 0.27, 0.4787], ["C", "2i", 0.1499, 0.8417, 0.4847], ["C", "2i", 0.19, 0.1442, 0.7704], ["C", "2i", 0.2053, 0.397, 0.7269], ["C", "2i", 0.2357, 0.5086, 0.0044], ["C", "2i", 0.2415, 0.8848, 0.5564], ["C", "2i", 0.3756, 0.4722, 0.2008], ["C", "2i", 0.4512, 0.1762, 0.693], ["C", "2i", 0.4708, 0.0335, 0.7114], ["C", "2i", 0.4775, 0.2953, 0.0911], ["C", "2i", 0.4952, 0.6345, 0.7385], ["N", "2i", 0.0265, 0.7889, 0.5601], ["N", "2i", 0.174, 0.8598, 0.6748], ["N", "2i", 0.2775, 0.2439, 0.7288], ["N", "2i", 0.309, 0.0144, 0.7585], ["N", "2i", 0.3611, 0.4285, 0.0953], ["N", "2i", 0.4313, 0.7437, 0.8065], ["H", "2i", 0.0386, 0.3174, 0.5586], ["H", "2i", 0.0738, 0.4199, 0.7741], ["H", "2i", 0.1275, 0.35, 0.405], ["H", "2i", 0.1516, 0.4448, -0.0078], ["H", "2i", 0.1599, 0.8711, 0.8746], ["H", "2i", 0.154, 0.8476, 0.3879], ["H", "2i", 0.1543, 0.6079, 0.0343], ["H", "2i", 0.1939, 0.454, 0.6336], ["H", "2i", 0.224, 0.1867, 0.5015], ["H", "2i", 0.2938, 0.4319, 0.7725], ["H", "2i", 0.3072, 0.5334, 0.9186], ["H", "2i", 0.2931, 0.5749, 0.2212], ["H", "2i", 0.3507, 0.9299, 0.5332], ["H", "2i", 0.4122, 0.0568, 0.2987], ["H", "2i", 0.4421, 0.641, 0.6534], ["H", "2i", 0.4553, 0.7643, 0.3387], ["S", "2i", 0.0254, 0.8222, 0.1713], ["S", "2i", 0.093, 0.2477, 0.2048], ["S", "2i", 0.4964, 0.1999, 0.9785]], "relaxed_in": "r²SCAN+rVV10", "starting_structure": "a measured one from the Crystallography Open Database"}, "values": {"r²SCAN_gap_without_the_coupling_eV": 3.5, "r²SCAN_gap_with_the_coupling_eV": 3.5, "valence_top_at": "Γ", "conduction_bottom_at": "Γ", "valence_spin_splitting_meV": 0, "valence_spin_splitting_coefficient_α_eV_Å": 0, "conduction_spin_splitting_meV": 0, "conduction_spin_splitting_coefficient_α_eV_Å": 0}, "ground_state": {"method": "r²SCAN+rVV10", "program": "dft", "energy_above_hull_meV_per_atom": 186, "magnetic_order": "none"}, "notes_on_the_results": {"notes": ["Without the coupling, neither edge is a threefold level that lies clear of the other bands, so no split-off energy is given."]}, "run_times": {"this_property": ["r²SCAN single point, 2 runs (78 atoms): 11 s (12 k-points) and 31 s (60 k-points) on 16 vCPUs (AMD EPYC).", "r²SCAN single point with band energies, 2 runs (78 atoms, 12 k-points): 24 s (bands at 30 k-points) and 52 s (bands at 68 k-points) on 16 vCPUs (AMD EPYC).", "r²SCAN+SOC single point with band energies (78 atoms, 12 k-points, with a search for the band edges over many further k-points): 47 s on 16 vCPUs (AMD EPYC).", "Together these used 44 vCPU-minutes."]}}